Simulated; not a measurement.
{"formula": "Ba4Ta2O9", "space_group": "P6_3/m", "property": "point defect", "of": {"defect": "Ti on Ta's site"}, "method": {"name": "r²SCAN supercell at one k-point, searched from several starting structures in PBEsol, corrected for its size, and set against HSE06's band edges", "program": "VASP 6.6.1, with our DFT code for the band edges and the permittivity, and pydefect 0.10.1 for the correction", "known_error": "Twenty-four acceptors' levels were 0.26 eV from measured ones on average, and mostly too deep, and localised holes were up to 0.8 eV too deep; formation energies were 0.5 eV off for Schottky and Frenkel pairs, nearly all in halides, and a like calculation of neutral oxygen vacancies was 0.8 eV off."}, "notes": ["Charges from +1 to −1 were calculated, in a supercell of 90 atoms whose images lie 10.6 Å apart. There, at one mean-value k-point, away from Γ, VASP relaxed ten defect structures with PBEsol, and then, with r²SCAN, the best at each charge that the defect held. A relaxation stops, often at its first step in the second functional, once it is predicted to gain under 4 meV more in the first or 8 meV in the second, and that gain is counted. One that runs out of steps may have up to 50 meV left. The size correction (after Kumagai and Oba) uses a static permittivity of 13.6 to 18.7 by axis.", "Where Ti has a partly filled d or f shell, its levels are less sure, since r²SCAN misplaces such a shell.", "The remaining notes are on the crystal's structure and ground state.", "In a wide-gap oxide of Ti, V, Nb, Ta, Mo or W, the gap in r²SCAN is typically 0 to 15% below the measured edge of absorption, by our tests."], "caution": "Some of these results are doubtful; see the notes after them.", "values": {"host_band_gap_eV": 5.59, "stable_charges": [1, 0, -1], "transition_levels": [{"charges": "+1/0", "above_valence_band_eV": 1.35, "below_conduction_band_eV": 4.24}, {"charges": "0/-1", "above_valence_band_eV": 1.54, "below_conduction_band_eV": 4.05, "kind": "hole localised at the defect"}], "formation_energy_with_fermi_level_at_valence_band_top_eV": {"+1": -0.05, "0": 1.29, "-1": 2.83}, "formation_energy_with_fermi_level_in_mid_gap_eV": 0.04, "growth_for_these_energies": {"favours_the_defect": "most", "chemical_potentials_from_elements_at_0_K_eV": {"Ti": -9.2, "Ta": -9.89}, "in_equilibrium_with": ["O₂ gas at 1000 K and 1 bar", "solid Ba₂TiO₄ from the Materials Project"]}, "unpaired_electrons": {"+1": 0, "0": 1, "-1": 0}, "capture_of_a_carrier": {"charge_before": 0, "captures": "electron", "zero_phonon_line_eV": 4.05, "relaxation_energy_eV": 1.3, "mean_phonon_energy_meV": 46, "huang_rhys_factor": 28.0, "classical_barrier_to_nonradiative_capture_eV": 1.47, "emission_peak_if_radiative_eV": 2.76, "emission_width_at_300_K_eV": 0.68}}, "structure": {"cell": {"a": 6.095, "c": 16.528}, "sites": [["Ba", "2a", 0, 0, 0.25], ["Ba", "2b", 0, 0, 0], ["Ba", "4f", "1/3", "2/3", 0.1336], ["Ta", "4f", "1/3", "2/3", 0.6596], ["O", "6h", 0.4738, 0.046, 0.25], ["O", "12i", 0.1089, 0.3562, 0.6084]], "relaxed_in": "r²SCAN", "starting_structure": "a calculated one from the Materials Project"}, "ground_state": {"method": "r²SCAN", "program": "our DFT code", "energy_above_hull_meV_per_atom": 0, "magnetic_order": "none"}, "notes_on_the_results": {"notes": ["Aligned by the mean electrostatic potential, HSE06's valence-band top lies 0.73 eV below r²SCAN's, and its conduction-band bottom 0.30 eV above r²SCAN's, whose gap is 4.55 eV with the supercell's settings. These values leave out spin–orbit coupling, which hardly changes the ground state's gap. Unless it is said below, a deep level stays put while those edges move, so its depth changes by that edge's shift.", "At the level (0/−1) the hole is localised on a pair of O that were 2.77 Å apart. Its energy is taken from the orbital that it empties, in the distorted cell with that orbital filled, since r²SCAN would spread it out, and moves with the valence-band top from r²SCAN to HSE06.", "At a charge of −1, it has 6 O at 1.84 to 2.23 Å, where Ta had 6 O at 1.89 to 2.15 Å. At a charge of +1, it has 5 O at 1.77 to 2.04 Å, where Ta had 6 O at 1.89 to 2.15 Å (of which 1 O is now 2.38 Å away), and lies 0.3 Å off the site, and 2 O atoms have moved 0.8 to 1.0 Å off their sites, and two O have formed a bond of 1.50 Å. At a charge of 0 the defect has the localised hole. It is shared by two O, which close from 2.77 to 2.41 Å and hold 57% and 23% of its orbital.", "At a charge of 0 the defect can capture an electron from the conduction-band bottom, which frees 4.05 eV. The atoms then move, by 6.2 amu^½ Å in mass-weighted distance, and give 1.30 eV to phonons, so the emission peaks at 2.76 eV. Of that relaxation, 0.28 eV is the correction for the cell's size, mostly for the ions' polarisation beyond it. The motion and its forces are only those within the cell. By the forces that set off that motion, the phonons' mean energy is 46 meV, and so the Huang–Rhys factor is 28. That makes the band 0.58 eV wide at half its height in the cold, and 0.68 eV at 300 K. The two states' parabolas cross 1.5 eV up, which is the classical barrier to capture without light. Any error in HSE06's gap passes into these energies. Stiff modes rule the phonons' mean energy, so the Huang–Rhys factor is a lower bound. This isn't the light of a transition within Ti's own d or f shells, which wasn't calculated. The electron is taken from its band's edge, though by this method it first traps itself in this crystal, by 0.61 eV, which would lower the zero-phonon line by as much. In our tests in GaN, this method's emission peaks were 0.15 to 0.9 eV too low.", "By this method a hole also traps itself in the perfect crystal, by 0.89 eV, so no more than the rest of its depth binds it to the defect.", "O₂ is taken as no richer than at 1000 K and 1 bar, and all else is at 0 K. With the Fermi level less than 0.05 eV above the valence-band top, or less than 2.76 eV below the conduction-band bottom, its energy is below zero, so it would form until it had pushed the Fermi level back.", "The charge 0 is stable by only 0.09 eV, which is within this method's error, so it may not be stable at all. This Ti has no valence electron left to give once the defect's charge is −1, so at +1 the further holes are on the host's atoms. Only the nearest neighbours are listed, so longer bonds may be left out. In such a compound of Ta, HSE06's gap may be too wide as well as too narrow, and the levels' depths err with it. The edges' error also passes into the formation energies of charged states, and of those with a shallow or localised carrier.", "The remaining notes are on the crystal's structure and ground state.", "The crystal's relaxation began in space group P2_1/c with 60 atoms in the primitive cell, and ended within 0.03 Å of the higher symmetry of space group P6_3/m."]}, "run_times": {"this_property": ["Our DFT code, HSE06 single point with band energies (30 atoms, 18 k-points, bands at 1 k-point): 2.2 min on 16 vCPUs (AMD EPYC).", "Our DFT code, r²SCAN single point with band energies (30 atoms, 50 k-points, bands at 4 k-points): 20 s on 4 vCPUs (AMD EPYC).", "Our DFT code, r²SCAN DFPT Γ-point phonons, permittivity and Born charges with their ground state (30 atoms, 32 k-points, further k-points of its own for the field's response): 2.1 min on 16 vCPUs (AMD EPYC).", "pydefect, finite-size charge corrections, 17 runs: 2 to 6 s each on 4 vCPUs (AMD EPYC), summing to 52 s.", "Its runs, timed or not, include those on the perfect crystal, and any on an element, but not those behind its hull of competing phases."]}}